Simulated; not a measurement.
{"formula": "CuGa2S4", "space_group": "P-42m", "property": "band gap", "method": {"name": "HSE06, without phonons or spin–orbit coupling", "program": "dft", "known_error": "In our tests HSE06 closed several narrow gaps, of up to 0.3 eV, and an optical one of 0.75 eV. A zero can also be false where the real crystal has a lower symmetry."}, "notes": ["The calculation keeps the crystal's symmetry, so it could miss a gap that needs orbitals or charges to order, or atoms to pair."], "caution": "Some of these results are doubtful; see the notes after them.", "structure": {"cell": {"a": 5.086, "c": 5.487}, "sites": [["Cu", "1a", 0, 0, 0], ["Ga", "2f", 0.5, 0, 0.5], ["S", "4n", 0.2578, 0.2578, 0.2439]], "relaxed_in": "r²SCAN", "starting_structure": "a calculated one from the Alexandria database"}, "values": {"band_gap_eV": 0.0}, "ground_state": {"method": "r²SCAN", "program": "dft", "energy_above_hull_meV_per_atom": 65, "band_gap_eV": 0.0, "magnetic_order": "antiferromagnetic"}, "notes_on_the_results": {"notes": ["HSE06 loses the moments that r²SCAN has, so its result is for a state without any.", "The remaining notes are on the crystal's structure and ground state.", "DFT often gives a metal weak moments that the real one lacks, so this one's may not be real."]}, "run_times": {"this_property": ["HSE06 single point with band energies (14 atoms, 64 k-points, bands at 4 k-points, spin-polarised): 59 s on 16 vCPUs (AMD EPYC).", "PBEsol+U single point (14 atoms, 8 k-points, spin-polarised): 7 s on 4 vCPUs (AMD EPYC).", "HSE06 single point (14 atoms, 64 k-points, spin-polarised): 39 s on 16 vCPUs (AMD EPYC).", "Together these used 27 vCPU-minutes."]}}